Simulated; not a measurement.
{"formula": "Sr4Fe3O10", "space_group": "I4/mmm", "property": "relaxed structure and formation energy", "method": {"name": "r²SCAN+U (U = 2.5 eV on Fe)", "program": "dft", "known_error": "On oxides and halides with a U in our tests, it missed measured formation enthalpies by 0.03 eV per atom and volumes by 1% on average. Its competing phases and elements may have used any of our builds. Put on one zero, their energies agreed within 0.13 meV per atom in nine of ten, but about one magnetic run in fifty ended in another state."}, "notes": ["A learned potential took the relaxation's first steps, and DFT finished it. No distortion of lower symmetry was looked for, except any that an order of spins or orbitals brings, so the crystal may be unstable against one.", "The hull is built from a list of measured and predicted phases of these elements, in the same method. Most of those were relaxed by a learned potential and then loosely by DFT, which in a few left the potential's cell as it was.", "The energies of the metals with a U, and of O₂, F₂ and Cl₂, each have a shift that is fitted to measured formation enthalpies.", "The states at the Fermi level are averaged over about 0.1 eV.", "A label such as Sr1 counts that element's sites, in the structure's order.", "The formation energy is relative to fcc Sr (ferromagnetic in r²SCAN, unlike the real metal; the moments lower that metal by about 8 meV per Sr atom), Fe's fitted energy and O₂'s fitted energy.", "Our list of phases has no other structure of this formula, so none was compared.", "r²SCAN+U can choose the wrong magnetic order, or give one to a crystal that really has none."], "caution": "Some of these results are doubtful; see the notes after them.", "values": {"formation_energy_eV_per_atom": -2.356, "energy_above_hull_meV_per_atom": 0, "band_gap_eV": 0.0, "states_at_fermi_level_per_eV_per_atom": 0.1, "unenhanced_sommerfeld_coefficient_mJ_per_K2_per_mol_of_atoms": 0.25, "density_g_per_cm3": 5.45, "volume_Å3_per_atom": 12.14, "magnetic_order": "ferromagnetic", "kind_of_order_is_decided_in_this_method": false, "net_moment_μB_per_formula_unit": 12.0, "dimensions_of_bonding": 3, "is_polar": false, "nearest_neighbours_Å": {"Fe–O": 1.92, "Sr–O": 2.5}, "neighbours": {"Sr1": "9 O (1 at 2.50, 4 at 2.60 and 4 at 2.73 Å)", "Sr2": "12 O (4 at 2.71, 4 at 2.73 and 4 at 2.74 Å) [SrO₁₂ cuboctahedron]", "Fe1 and Fe2": "6 O at 1.92 to 1.96 Å [FeO₆ octahedron]", "O1, O2 and O4": "2 Fe at 1.92 to 1.96 Å (179 to 180° apart) and 4 Sr at 2.60 to 2.74 Å", "O3": "1 Fe at 1.92 Å and 5 Sr (1 at 2.50 and 4 at 2.73 Å)"}, "shortest_distances_of_other_pairs_Å": {"Sr–Fe": 3.22, "Sr–Sr": 3.7, "Fe–Fe": 3.85}, "lowest_mixture_of_other_formulas": [{"formula": "Sr3Fe2O7", "space_group": "I4/mmm", "share_of_atoms": 0.706, "formation_energy_eV_per_atom": -2.403, "structure_is_from": "the Materials Project"}, {"formula": "SrFeO3", "space_group": "Pm-3m", "share_of_atoms": 0.294, "formation_energy_eV_per_atom": -2.236, "structure_is_from": "the Materials Project"}], "energy_above_that_mixture_meV_per_atom": -2}, "structure": {"cell": {"a": 3.854, "c": 27.803}, "sites": [["Sr", "4e", 0, 0, 0.2985], ["Sr", "4e", 0, 0, 0.4315], ["Fe", "2a", 0, 0, 0], ["Fe", "4e", 0, 0, 0.1395], ["O", "4c", 0, 0.5, 0], ["O", "4e", 0, 0, 0.0704], ["O", "4e", 0, 0, 0.2086], ["O", "8g", 0, 0.5, 0.1386]], "relaxed_in": "r²SCAN+U (U = 2.5 eV on Fe)", "before_relaxation": {"source": "a calculated one from the Alexandria database", "space_group": "I4/mmm", "cell": {"a": 3.916, "c": 28.11}, "sites": [["Sr", "4e", 0, 0, 0.2985], ["Sr", "4e", 0, 0, 0.4311], ["Fe", "2a", 0, 0, 0], ["Fe", "4e", 0, 0, 0.14], ["O", "4c", 0, 0.5, 0], ["O", "4e", 0, 0, 0.0701], ["O", "4e", 0, 0, 0.2094], ["O", "8g", 0, 0.5, 0.1387]]}}, "notes_on_the_results": {"notes": ["Through its 9 O, Sr1 shares faces with 5 Sr and 4 Fe, edges with 4 Sr, and corners with 8 Sr and 1 Fe. Through its 12 O, Sr2 shares faces with 6 Sr and 8 Fe, and corners with 12 Sr. Through its 6 O, Fe1 shares faces with 8 Sr, and corners with 6 Fe (Fe–O–Fe 180°). Through its 6 O, Fe2 shares faces with 8 Sr, and corners with 1 Sr and 5 Fe (Fe–O–Fe 179 to 180°).", "The relaxed crystal is itself among the listed phases, one from Alexandria.", "The magnetic order is undecided, since the lowest states are too close to rank with confidence.", "The Fe ions lie on a symmetry axis and, by a rough count from the net moment, may have their d level partly filled, and no run started from a Jahn–Teller distortion that alternates from ion to ion. So r²SCAN+U could have missed a gap that needs such a distortion, or an order of the orbitals or charges.", "Occupations of the d shells' natural orbitals, out of 1 for each spin, with U = 2.5 eV on Fe: Fe1, majority 1.00 × 3, 0.90, 0.88 and minority 0.28 × 2, 0.16 × 3; Fe2, majority 1.00 × 3, 0.88, 0.84 and minority 0.33, 0.28, 0.17 × 2, 0.16.", "The electrons with a U may settle in several states, and this is the lowest that a search found in this cell.", "The crystal comes out as a metal with its U, which suits insulators: a U favours moments, and an order of charges or orbitals that would open a gap can be missed."]}, "run_times": {"relaxation_and_ground_state": ["The learned potential PET-OMat, first guess at the structure, which DFT may not use (17 atoms): 7 s on 4 vCPUs (AMD EPYC).", "r²SCAN+U single point, 14 runs (17 atoms, spin-polarised): from 7 s (49 k-points) to 20 s (200 k-points, light settings) on 4 vCPUs, summing to 2.6 min.", "r²SCAN+U single point, 3 runs (spin-polarised): from 18 s to 20 s (both of those: 34 atoms, 100 k-points, light settings) on 16 vCPUs, summing to 57 s.", "r²SCAN+U search for the lowest filling of the orbitals, 2 runs (17 atoms, 25 k-points, spin-polarised, light settings): 8 s to 5.1 min each on 4 vCPUs.", "r²SCAN+U relaxation, 2 runs (17 atoms, spin-polarised): 14 s (200 k-points, 6 steps) and 17 s (484 k-points, 4 steps) on 16 vCPUs (AMD EPYC).", "r²SCAN+U relaxation (34 atoms, 242 k-points, spin-polarised, 5 steps): 5 s on one H100 GPU.", "r²SCAN+U single point (17 atoms, 144 k-points, light settings): 21 s on 4 vCPUs (AMD EPYC).", "r²SCAN+U single point, 3 runs (17 atoms, 144 k-points, spin-polarised, light settings): 21 to 28 s each on 4 vCPUs (AMD EPYC), summing to 71 s.", "r²SCAN+U single point, 9 runs (spin-polarised): from 13 s (34 atoms, 72 k-points, light settings) to 2.4 min (68 atoms, 150 k-points) on 16 vCPUs (AMD EPYC), summing to 6.1 min.", "r²SCAN+U relaxation (68 atoms, 60 k-points, spin-polarised, 5 steps): 1.7 min on 16 vCPUs (AMD EPYC).", "r²SCAN+U single point with band energies (17 atoms, 484 k-points, bands at 119 k-points, spin-polarised): 79 s on 4 vCPUs (Intel Xeon 6975P-C).", "r²SCAN+U single point with band energies (17 atoms, 484 k-points, bands at 15 k-points, spin-polarised): 11 s on 16 vCPUs (AMD EPYC).", "Together these used 3.3 vCPU-hours and 5 s of an H100."]}}